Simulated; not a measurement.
{"fragment": "SiH2F2", "formula": "SiH2F2", "face": "C54-TiSi₂(131)", "about": "Part of a network of reactions for the thermal atomic layer deposition of TiSi2 on itself. The slab was cut from the crystal at rev-vdW-DF2's lattice (a = 4.805, b = 8.267, c = 8.541 Å), and is 7.5 Å thick, with its lowest 50% of atoms held and Si and Ti outermost. In rev-vdW-DF2 its surface energy is 10% above that of the lowest face that was tried, (111), at chemical potentials midway between those of the film's equilibria with its two neighbouring solids. In rev-vdW-DF2's tests of this slab with Cl, CO and an adatom, a finer k-mesh than the energies' moved an energy of adsorption by up to 0.01 eV (0.8%), a wider cell (where the site was the same) by 0.008 eV (0.5%), and more held layers by 0.01 eV (0.7%), where the percentages are of those energies' mean size. By rev-vdW-DF2's static energies this ending would take up more Si even at the film's Si-poor limit, so a lone fragment here binds to a face that would probably be partly covered. The film is taken to be this form of the crystal, though it may grow in another, or be amorphous.", "method": "Plane-wave PAW DFT. rev-vdW-DF2 made the structures and vibrations, from starts that learned potentials proposed, and r²SCAN+rVV10, optB88-vdW and RPBE are single points on those structures. optB88-vdW is close kin to rev-vdW-DF2, so their agreement shows little, and RPBE has no dispersion, so it binds large fragments too weakly. A star marks what is adsorbed. Each fragment is alone in its cell on a clean face, where a film that grows is crowded and rough. Energies are electronic, with no zero-point energy unless they say so. The slab is Ti24Si48, with its lowest 36 atoms held, in a cell of 1.11 nm² by 22.5 Å, with a dipole correction. Its k-mesh is 2×2 shifted for structures and 3×3 shifted for energies, which are extrapolated from a Gaussian smearing of 0.2 eV. Each energy had a search for lower electronic states. rev-vdW-DF2's also tested for a magnet, and the other methods have spin only where it found one. Free molecules and solids were relaxed in rev-vdW-DF2 too, in cells and meshes of their own, and each method has one cutoff for them and the slab. Atoms count as bonded within 1.22 times the sum of their covalent radii plus 0.1 Å, and hollows of different stacking aren't told apart. Wavenumbers are with the slab held still, so by the reduced mass the stretch of a bond to one of its atoms is too low, by up to about half where that atom is much the lighter.", "search": "The learned potential PET-MAD relaxed 112 starts, which were made by bringing the free molecule down onto the face, and as that could put its centre on the slab, 48 more that were docked. It then tried 64 changes to the lowest. Another learned potential relaxed 144 more starts. DFT relaxed 5 of the proposed structures.", "known_errors": ["Against 9 binding energies of H, O and small molecules on Ru, Rh and Ir, derived from measurements, the mean absolute error was 0.33 eV (29% of the mean size) in rev-vdW-DF2, 0.49 (43%) in r²SCAN+rVV10, 0.33 (29%) in optB88-vdW and 0.29 (25%) in RPBE. In rev-vdW-DF2, all of them were too strong. RPBE's error is mostly that of NH₃ and two alkanes, which it binds too weakly or not at all. In rev-vdW-DF2, 7 differences between them of over 0.2 eV (0.61 on average) were 25% off, and 100% had the right sign. So rev-vdW-DF2 missed our pass mark (0.2 eV and 25%, with differences under 50% off and 85% right in sign). Trends between faces are barely tested. No measured case had a halogen, a precursor or a large ligand, or was on Mo or a compound.", "A random 75 early fragments were searched again, about three times as hard and from another seed. In rev-vdW-DF2 that found a state over 0.1 eV lower (3% of a mean formation energy) in 6 of them, by at most 0.8 eV. The larger ones among them had had about 50 to 65 starts on PET-MAD, where later ones have 112."], "first_starts_that_became_something_else_on_PET-MAD": {"SiH2F* + F*": 5, "SiHF2* + H*": 1}, "adsorption_energy_eV": {"reaction": "SiH2F2(g) → SiH2F2*", "rev-vdW-DF2": -1.26, "r²SCAN+rVV10": -1.39, "optB88-vdW": -1.19, "RPBE": -0.56, "range": "0.83 eV, 75% of their mean size (0.20 eV without RPBE)", "signs": "agree"}, "formation_energy_eV": {"reaction": "2 HF(g) + SiH4(g) → SiH2F2* + 2 H2(g)", "rev-vdW-DF2": -3.74, "r²SCAN+rVV10": -3.99, "optB88-vdW": -3.77, "RPBE": -2.78, "range": "1.21 eV, 34% of their mean size (0.25 eV without RPBE)", "signs": "agree"}, "desorption": {"about": "Whole, by detailed balance with an ideal gas, assuming that every collision sticks with no barrier, on 15 sites a nm². It may react sooner. The adsorbate's atoms vibrate harmonically on a rigid slab, with imaginary modes and those under 50 cm⁻¹ raised to that, which understates the entropy of what is loosely bound.", "°C": [200, 300, 400], "rev-vdW-DF2_zero_point_change_on_adsorbing_eV": -0.01, "free_energy_of_adsorption_at_10_Pa_eV": {"rev-vdW-DF2": [-0.02, 0.23, 0.49], "r²SCAN+rVV10": [-0.15, 0.11, 0.36], "optB88-vdW": [0.05, 0.31, 0.56], "RPBE": [0.68, 0.93, 1.18]}, "log10_rate_constant_per_s": {"rev-vdW-DF2": [3.8, 6.0, 7.5], "r²SCAN+rVV10": [2.4, 4.9, 6.6], "optB88-vdW": [4.6, 6.7, 8.1], "RPBE": [11.2, 12.2, 12.8], "range": [8.8, 7.3, 6.2], "range_without_RPBE": [2.2, 1.8, 1.5]}}, "in_rev-vdW-DF2": {"bonded": "Si to 1 Si and 2 Ti; H to 1 Ti (×2)", "bonds_to_the_slab_Å": {"Si2–Ti(s)": [2.6, 2.66], "Si2–Si(s)": [2.92], "H3–Ti(s)": [1.84], "H4–Ti(s)": [1.88]}, "own_bonds_Å": {"F1–Si2": 1.61, "Si2–H3": 1.65, "Si2–H4": 1.62, "Si2–F5": 1.62}, "bader_charge_e": -0.69, "bader_charges_e": {"F1": -0.86, "Si2": 2.26, "H3": -0.59, "H4": -0.64, "F5": -0.86}, "work_function_eV": {"clean": 4.38, "with_it": 5.06}, "d_band_centre_of_the_bonded_atoms_when_clean_eV": 1.09, "largest_move_of_a_slab_atom_Å": 0.19, "wavenumbers_cm-1": "52 97 108 163 175 330 337 558 647 782 836 1248 1326 1457 1498", "poses_and_their_eV_above_it_on_the_structures_mesh": [["Si to 1 Si and 2 Ti; H to 1 Ti (×2)", 0.0], ["F to 1 Ti; Si to 1 Si and 2 Ti; H to 1 Ti", 0.02], ["Si to 2 Ti; H to 1 Ti; F to 1 Ti", 0.04], ["Si to 1 Si and 2 Ti; H to 1 Ti (×2)", 0.18]], "structure_Å": "F1 0.00 0.00 2.92; Si2 -1.16 -0.12 1.81; H3 -0.72 -1.61 1.26; H4 -1.52 1.46 1.80; F5 -2.45 -0.60 2.66; Ti(s) -0.77 -1.19 -0.53; Ti(s) -1.66 1.71 -0.06; Si(s) 0.94 0.61 -0.09"}, "doubts": ["Some of these results are doubtful; see the notes after them."], "notes_on_the_results": {"doubts": ["In DFT 1 of its 5 starts didn't stay whole, and the lowest of those became SiHF2* + H*, so this minimum may be a high and short-lived one, whose energy is no guide to how strongly the face binds it."]}, "run_times": ["a search for a fragment's poses with the learned potential PET-MAD (77 atoms): 729 s on 16 vCPUs (AMD EPYC).", "relaxations with a learned potential, and not DFT (77 atoms): 25 s on one shared H100.", "rev-vdW-DF2 relaxation of a slab, 6 runs (72 to 77 atoms): 31 to 296 s each on 16 vCPUs (AMD EPYC, Intel Xeon).", "rev-vdW-DF2 single point on a slab, with a search for lower electronic states, 4 runs (72 to 77 atoms): 17 to 310 s each on 16 vCPUs (AMD EPYC, Intel Xeon).", "r²SCAN+rVV10 single point on a slab, with a search for lower electronic states, 2 runs (72 to 77 atoms): 97 to 172 s each on 16 vCPUs (AMD EPYC, Intel Xeon).", "optB88-vdW single point on a slab, with a search for lower electronic states, 2 runs (72 to 77 atoms): 41 to 44 s each on 16 vCPUs (AMD EPYC, Intel Xeon).", "RPBE single point on a slab, with a search for lower electronic states, 2 runs (72 to 77 atoms): 31 to 38 s each on 16 vCPUs (AMD EPYC, Intel Xeon).", "rev-vdW-DF2 force constants of an adsorbate by finite differences in the DFT code (77 atoms): 260 s on 16 vCPUs (AMD EPYC)."]}